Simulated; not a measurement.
{"formula": "VW2Cr", "space_group": "P4/mmm", "property": "plasma frequency and Fermi velocity", "method": {"name": "r²SCAN", "program": "The DFT code and BoltzTraP2 26.3.1", "known_error": "In our tests on 28 metals, its plasma frequencies missed the measured ones by 13% in the median and were mostly too high, most of all in the magnets Fe and FeSn, at 1.7 and 2.6 times the measured."}, "notes": ["BoltzTraP2 interpolated the bands from 792 irreducible k-points. The sums over the Fermi surface are at 300 K, without spin–orbit coupling. The plasma frequency is Drude's, unscreened. All electrons are taken to have one mean free path λ, which isn't calculated. Correlations that make electrons heavier are left out.", "The remaining notes are on the crystal's structure and ground state.", "r²SCAN puts the magnetic metals Cr, Fe and Co too low in energy beside many of their compounds, so one that has been made can seem unstable, most of all where that element is among its competing phases."], "values": {"plasma_frequency_eV": 6.34, "rms_fermi_velocity_1e5_m_per_s": 6.83, "resistivity_times_mean_free_path_1e-16_ohm_m2": 9.22, "lowest_plasma_frequency_eV": 6.33, "highest_plasma_frequency_eV": 6.34, "resistivity_times_mean_free_path_along_best_axis_1e-16_ohm_m2": 9.19, "resistivity_times_mean_free_path_along_worst_axis_1e-16_ohm_m2": 9.24}, "structure": {"cell": {"a": 3.037, "c": 6.084}, "sites": [["V", "1a", 0, 0, 0], ["W", "2h", 0.5, 0.5, 0.2542], ["Cr", "1b", 0, 0, 0.5]], "relaxed_in": "r²SCAN", "starting_structure": "a calculated one from the Alexandria database"}, "ground_state": {"method": "r²SCAN", "program": "dft", "energy_above_hull_meV_per_atom": 85, "magnetic_order": "none"}, "notes_on_the_results": {"notes": ["The plasma frequency is 6.34 eV in the ab plane and 6.33 along c, with a root mean square of 6.34. On their own k-mesh, these sums have 0.46 states per eV and atom at the Fermi level.", "The resistivity times λ is 9.24 × 10⁻¹⁶ Ω m² in the ab plane and 9.19 along c, with a harmonic mean of 9.22."]}, "run_times": {"this_property": ["r²SCAN single point with band energies, 5 runs (4 atoms, 810 k-points): from 10 s (bands at 320 k-points) to 20 s (bands at 792 k-points) on 4 vCPUs (Intel Xeon), summing to 71 s.", "BoltzTraP2, band interpolation and Boltzmann transport, 3 runs (4 atoms, 7 bands): from 17 s (126 irreducible k-points) to 30 s (792 irreducible k-points) on 4 vCPUs (AMD EPYC), summing to 70 s.", "Together these used 9.4 vCPU-minutes."]}}